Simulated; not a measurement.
{"formula": "Mg3Ir4Al7", "space_group": "C2/m", "property": "electric field gradients and quadrupole couplings", "method": {"name": "r²SCAN", "program": "dft", "known_error": "These runs use's own PAW data, which differ from the ground state's."}, "notes": ["The gradients are for atoms at rest. Vzz is the tensor's principal value of largest size. A coupling is the size of eQVzz/h, for the isotope's tabulated quadrupole moment Q (Stone, IAEA, INDC(NDS)-0833, 2021). A site's number counts its element's sites in the structure's order.", "Spin–orbit coupling is left out, which can move the gradients at and beside Ir. In our tests it moved some heavy elements' by next to nothing, and Bi's in Bi₂Se₃ by over half."], "caution": "Some of these results are doubtful; see the notes after them.", "values": {"sites": {"Mg1": {"Vzz_1e21_V_per_m2": -4.54, "asymmetry": 0.18, "isotope": "25Mg", "quadrupole_coupling_size_MHz": 21.9, "highest_NQR_line_MHz": 6.51}, "Mg2": {"Vzz_1e21_V_per_m2": 4.09, "asymmetry": 0.42, "isotope": "25Mg", "quadrupole_coupling_size_MHz": 19.7, "highest_NQR_line_MHz": 5.72}, "Ir1": {"Vzz_1e21_V_per_m2": -7.63, "asymmetry": 0.71, "Vzz_axis": "at 59° to its shortest bond (to Al)", "isotope": "191Ir", "quadrupole_coupling_size_MHz": 151, "highest_NQR_line_MHz": 81.4}, "Ir2": {"Vzz_1e21_V_per_m2": -12.8, "asymmetry": 0.36, "Vzz_axis": "at 45° to its shortest bond (to Al)", "isotope": "191Ir", "quadrupole_coupling_size_MHz": 252, "highest_NQR_line_MHz": 128}, "Al1": {"Vzz_1e21_V_per_m2": 5.7, "asymmetry": 0.85, "isotope": "27Al", "quadrupole_coupling_size_MHz": 20.2, "highest_NQR_line_MHz": 5.47}, "Al2": {"Vzz_1e21_V_per_m2": 1.15, "asymmetry": 0.7, "isotope": "27Al", "quadrupole_coupling_size_MHz": 4.06, "highest_NQR_line_MHz": 1.13}, "Al3": {"Vzz_1e21_V_per_m2": -2.74, "asymmetry": 0.25, "isotope": "27Al", "quadrupole_coupling_size_MHz": 9.72, "highest_NQR_line_MHz": 2.88}, "Al4": {"Vzz_1e21_V_per_m2": 6.46, "asymmetry": 0.23, "isotope": "27Al", "quadrupole_coupling_size_MHz": 22.9, "highest_NQR_line_MHz": 6.8}}}, "structure": {"cell": {"a": 13.022, "b": 4.317, "c": 10.015, "beta": 124.74}, "sites": [["Mg", "2a", 0, 0, 0], ["Mg", "4i", 0.3357, 0, 0.2702], ["Ir", "4i", 0.0737, 0, 0.7984], ["Ir", "4i", 0.2465, 0, 0.6799], ["Al", "2c", 0, 0, 0.5], ["Al", "4i", 0.1823, 0, 0.3903], ["Al", "4i", 0.3117, 0, 0.971], ["Al", "4i", 0.4609, 0, 0.7595]], "relaxed_in": "r²SCAN", "starting_structure": "a calculated one from the Alexandria database"}, "ground_state": {"method": "r²SCAN", "program": "dft", "energy_above_hull_meV_per_atom": 75, "magnetic_order": "none"}, "notes_on_the_results": {"notes": ["By Löwdin's projections in the DFT code, Ir1's d orbitals hold 8.32 electrons, and dxy + dx²−y² − (dxz + dyz)/2 − dz² is 0.00, with z along the axis of Vzz; Ir2's d orbitals hold 8.40 electrons, and dxy + dx²−y² − (dxz + dyz)/2 − dz² is +0.10, with z along the axis of Vzz. These counts move charge from anions to cations, so they compare only between sites with like neighbours, and to about 0.03 electron. A positive imbalance makes Vzz more positive, but uneven p orbitals, which aren't counted, often outweigh it.", "The gradient at Ir1 and Ir2 is less sure than the known error says.", "At Mg1, Mg2, Al1, Al2, Al3 and Al4, a coarser mesh of k-points may change the gradient by up to a quarter, or by 0.04 × 10²¹ V/m² where it is small.", "Where the asymmetry is near 1, Vzz's sign and axis say little."]}, "run_times": {"this_property": ["r²SCAN single point with electric field gradients (14 atoms, 882 k-points): 2.5 min on 4 vCPUs (Intel Xeon).", "r²SCAN single point with electric field gradients on a coarser k-mesh as a check (14 atoms, 432 k-points): 34 s on 4 vCPUs (Intel Xeon).", "r²SCAN single point (14 atoms, 432 k-points): 15 s on 16 vCPUs (AMD EPYC).", "Together these used 16 vCPU-minutes."]}}